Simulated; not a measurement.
{"formula": "GeTeSe", "space_group": "Pmm2", "property": "one free layer's structure and bands, and the energy to peel it off the crystal", "method": {"name": "r²SCAN+rVV10", "program": "dft", "known_error": "In our tests its exfoliation energies lay within the wide scatter of measurements for three crystals and 35% under the one measurement for a fourth, and of gapless layers only graphene has been compared, whose work function it put 0.3 eV too low."}, "notes": ["The layer is polar, so its work functions are for its lower face and then its upper one, by the heights in its structure.", "The layer's values leave out spin–orbit coupling.", "The shortest contact between the crystal's layers is Te–Se.", "The layer was relaxed with about 14 Å of vacuum between its images, keeping its symmetry, and wasn't tested for distortions or unstable vibrations. Its cell is converged to about 0.3% by its stress, with any steps made between relaxations in fixed cells.", "The space group and the ground state are the bulk crystal's, as are the sizes of the errors in the later notes, though their warnings about the method hold for the layer too."], "caution": "Some of these results are doubtful; see the notes after them.", "values": {"exfoliation_energy_meV_per_Å2": 22.9, "exfoliation_energy_meV_per_atom": 111, "layer_band_gap_eV": 0.0, "layer_states_at_fermi_level_per_eV_per_atom": 0.29, "layer_band_overlap_eV": 0.08, "layer_work_function_eV": [4.48, 3.96], "layer_step_in_vacuum_level_eV": 0.52, "layer_magnetic_order": "none", "layer_thickness_between_outermost_nuclei_Å": 3.17, "layer_strain_when_freed_percent": {"least": -0.1, "greatest": 1.5}, "layer_spacing_in_the_crystal_Å": 5.9, "shortest_contact_between_layers_Å": 3.77}, "structure": {"free_layer": {"layer_group_in_its_standard_setting": "pmm2", "cell": {"a": 3.756, "b": 3.923, "gamma": 90.0}, "columns": ["element", "x", "y", "height_Å"], "atoms": [["Ge", 0.0, 0.0, -0.096], ["Te", 0.0, 0.5, 1.587], ["Se", 0.5, 0.0, -1.587]], "relaxed_in": "r²SCAN+rVV10"}, "bulk_crystal": {"cell": {"a": 3.701, "b": 3.928, "c": 5.898}, "sites": [["Ge", "1a", 0, 0, 0], ["Te", "1b", 0, 0.5, 0.2921], ["Se", "1c", 0.5, 0, 0.7395]], "relaxed_in": "r²SCAN+rVV10", "starting_structure": "a calculated one from the Alexandria database"}}, "ground_state": {"method": "r²SCAN+rVV10", "program": "dft", "energy_above_hull_meV_per_atom": 71, "magnetic_order": "none"}, "notes_on_the_results": {"notes": ["The layer's bands overlap only slightly, and the method makes gaps too narrow, so the real layer may have one."]}, "run_times": {"this_property": ["r²SCAN+rVV10 single point, 3 runs (3 atoms): from 16 s (210 k-points, cell with vacuum) to 24 s (2,310 k-points) on 4 vCPUs (Intel Xeon), summing to 57 s.", "r²SCAN+rVV10 single point, 2 runs (3 atoms, 2,310 k-points): 13 s each on 16 vCPUs (AMD EPYC).", "r²SCAN+rVV10 relaxation in a fixed cell, 4 runs (3 atoms, 210 k-points, cell with vacuum): from 17 s (6 steps) to 28 s (5 steps) on 4 vCPUs, summing to 87 s.", "r²SCAN+rVV10 single point with band energies, 2 runs (3 atoms, 210 k-points, cell with vacuum): 10 s (bands at 186 k-points) and 24 s (bands at 545 k-points) on 16 vCPUs (AMD EPYC).", "r²SCAN+rVV10 single point with band energies, 2 runs (3 atoms, 210 k-points, cell with vacuum): 17 s (bands at 34 k-points) and 19 s (bands at 30 k-points) on 4 vCPUs (Intel Xeon).", "Together these used 28 vCPU-minutes."]}}